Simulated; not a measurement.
{"series": "Permittivity and gap: anatase TiO₂ with n times 1 La for Ti and 1 Cl for O, in the lowest arrangement found, stress-free", "what_changes": "the share", "about": "These values are gathered from the members' own records, and the series may have further members that aren't given here. A pair of members is compared in the methods that have both. The methods disagree on it if two put it in opposite orders, each by more than any stated margin, and it's otherwise too close to tell if one is within that margin. Signs are counted likewise. A percentage is null where the mean size is within the margin. Agreement between methods doesn't show that they're right.", "quantities": [{"quantity": "1000 over the mean static permittivity"}, {"quantity": "the permittivity between fields of ±1 MV/cm along the most polarisable axis", "methods_and_checks": [{"for": ["n = 0"], "about": "DFT in VASP at 0 K, in small ordered cells, from structures that the learned potential PET-MAD proposed. Each functional has its own relaxations. Of the checks against measurements that bear on such cells, r²SCAN+rVV10 passed none and missed 1, as the members' records say."}, {"for": ["n = 1 in 16 formula units, Ti₁₅LaO₃₁Cl", "n = 1 in 8 formula units, Ti₇LaO₁₅Cl", "n = 2 in 8 formula units, Ti₆La₂O₁₄Cl₂"], "about": "DFT in VASP at 0 K, in small ordered cells, from structures that the learned potential PET-MAD proposed. Each functional has its own relaxations. Of the checks against measurements that bear on such cells, r²SCAN+rVV10 passed none and missed 1, as the members' records say. A doped cell is one arrangement in one shape of cell, either of which can decide the sign of a change."}], "members": [{"member": "n = 0", "PBEsol": 62.6, "LDA": 53.1}, {"member": "n = 1 in 16 formula units, Ti₁₅LaO₃₁Cl", "note": "The anatase cell ends in another form in PBEsol than in r²SCAN+rVV10 and the LDA, so their values are for different structures, in which some distances differ by about 2.9 Å or more, even at one volume. Its own record lists a doubt.", "PBEsol": 46.8, "LDA": 81.5}, {"member": "n = 1 in 8 formula units, Ti₇LaO₁₅Cl", "note": "Its own record lists a doubt.", "PBEsol": 35.1, "LDA": 37.2}, {"member": "n = 2 in 8 formula units, Ti₆La₂O₁₄Cl₂", "note": "Its own record lists a doubt.", "PBEsol": 21.5, "LDA": 20.6}], "agreement": {"margin": 1.6, "all methods": {"on_each_member's_sign": {"agree": 4, "disagree": 0}, "on_each_pair's_order": {"agree": 5, "disagree": 1}}}}, {"quantity": "the gap, in eV", "methods_and_checks": [{"for": ["n = 0"], "about": "DFT in VASP at 0 K, in small ordered cells, from structures that the learned potential PET-MAD proposed. Each functional has its own relaxations, but for the hybrids and any G₀W₀, which are on the r²SCAN+rVV10 structures. Of the checks against measurements that bear on such cells, HSE06 passed 1 and missed none, as the members' records say."}, {"for": ["n = 1 in 16 formula units, Ti₁₅LaO₃₁Cl", "n = 1 in 8 formula units, Ti₇LaO₁₅Cl", "n = 2 in 8 formula units, Ti₆La₂O₁₄Cl₂"], "about": "DFT in VASP at 0 K, in small ordered cells, from structures that the learned potential PET-MAD proposed. Each functional has its own relaxations, but for the hybrids and any G₀W₀, which are on the r²SCAN+rVV10 structures. Of the checks against measurements that bear on such cells, HSE06 passed 1 and missed none, as the members' records say. A doped cell is one arrangement in one shape of cell, either of which can decide the sign of a change."}], "members": [{"member": "n = 0", "PBEsol": 2.14, "LDA": 2.11, "HSE06": 3.69, "dielectric-dependent hybrid": 3.5, "G₀W₀": 3.91}, {"member": "n = 1 in 16 formula units, Ti₁₅LaO₃₁Cl", "note": "The anatase cell ends in another form in PBEsol than in r²SCAN+rVV10 and the LDA, so their values are for different structures, in which some distances differ by about 2.9 Å or more, even at one volume. Its own record lists a doubt.", "PBEsol": 2.18, "LDA": 1.95, "HSE06": 3.51, "dielectric-dependent hybrid": 3.42}, {"member": "n = 1 in 8 formula units, Ti₇LaO₁₅Cl", "note": "Its own record lists a doubt.", "PBEsol": 2.41, "LDA": 2.28, "HSE06": 3.94, "dielectric-dependent hybrid": 4.01}, {"member": "n = 2 in 8 formula units, Ti₆La₂O₁₄Cl₂", "note": "Its own record lists a doubt.", "PBEsol": 2.83, "LDA": 2.78, "HSE06": 4.41, "dielectric-dependent hybrid": 4.64}], "agreement": {"margin": 0.02, "all methods": {"on_each_member's_sign": {"agree": 4, "disagree": 0}, "on_each_pair's_order": {"agree": 5, "disagree": 1}}}}]}